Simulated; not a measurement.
{"formula": "Ni5As", "space_group": "C2/m", "property": "plasma frequency and Fermi velocity", "method": {"name": "r²SCAN", "program": "The DFT code and BoltzTraP2 26.3.1", "known_error": "In our tests on 28 metals, its plasma frequencies missed the measured ones by 13% in the median and were mostly too high, most of all in the magnets Fe and FeSn, at 1.7 and 2.6 times the measured."}, "notes": ["BoltzTraP2 interpolated the bands from 2341 irreducible k-points. The sums over the Fermi surface are at 300 K, without spin–orbit coupling. The plasma frequency is Drude's, unscreened. All electrons are taken to have one mean free path λ, which isn't calculated. Correlations that make electrons heavier are left out.", "These are the figures of the magnetic order that is given, and can change much with that order."], "caution": "The crystal's structure or ground state is in some doubt; see the notes after the results.", "values": {"plasma_frequency_eV": 3.88, "rms_fermi_velocity_1e5_m_per_s": 2.49, "resistivity_times_mean_free_path_1e-16_ohm_m2": 10.5, "lowest_plasma_frequency_eV": 3.62, "highest_plasma_frequency_eV": 4.27, "resistivity_times_mean_free_path_along_best_axis_1e-16_ohm_m2": 9.86, "resistivity_times_mean_free_path_along_worst_axis_1e-16_ohm_m2": 11.1, "spin_polarisation_of_current_percent": 49}, "structure": {"cell": {"a": 7.797, "b": 3.571, "c": 4.977, "beta": 108.48}, "sites": [["Ni", "2a", 0, 0, 0], ["Ni", "4i", 0.3286, 0, 0.6704], ["Ni", "4i", 0.3367, 0, 0.1646], ["As", "2c", 0, 0, 0.5]], "relaxed_in": "r²SCAN", "starting_structure": "a calculated one from the Alexandria database"}, "ground_state": {"method": "r²SCAN", "program": "dft", "energy_above_hull_meV_per_atom": 64, "magnetic_order": "ferromagnetic", "kind_of_order_is_decided_in_this_method": false}, "notes_on_the_results": {"notes": ["The plasma frequency is 4.27 eV at 4° from a, 3.71 along b and 3.62 at 4° from the normal to the ab plane, with a root mean square of 3.88.", "The resistivity times λ is 9.86 × 10⁻¹⁶ Ω m² at 2° from [10−1], 10.7 along b and 11.1 at 25° from the normal to the ab plane, with a harmonic mean of 10.5.", "The mean plasma frequency is 3.35 eV for the majority spin and 1.95 eV for the minority spin, which add in squares. In these sums the two spins have 0.23 and 0.79 states per eV and atom, with root-mean-square velocities of 4.55 and 1.42 × 10⁵ m/s. With one relaxation time, the current's spin polarisation is 49%, in favour of the majority spin.", "The remaining notes are on the crystal's structure and ground state.", "The magnetic order is undecided, since the lowest states are too close to rank with confidence. DFT often gives a metal weak moments that the real one lacks, so this one's may not be real."]}, "run_times": {"this_property": ["r²SCAN single point with band energies, 9 runs (6 atoms, 1,568 k-points, spin-polarised): from 21 s (bands at 448 k-points) to 36 s (bands at 585 k-points) on 16 vCPUs, summing to 4.1 min.", "BoltzTraP2, band interpolation and Boltzmann transport, 3 runs (6 atoms, 13 bands): from 12 s (326 irreducible k-points) to 34 s (2,341 irreducible k-points) on 4 vCPUs (AMD EPYC), summing to 61 s.", "Together these used 70 vCPU-minutes."]}}